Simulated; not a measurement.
{"formula": "NbVO4", "space_group": "C2", "property": "band gap", "method": {"name": "HSE06, without phonons or spin–orbit coupling", "program": "dft", "known_error": "In our tests on seven magnetic oxides of Ti or V, HSE06's gap was 0.9 to 2.2 eV wider than the measured one."}, "notes": ["HSE06 can hold up moments and open a false gap in a compound that is really a metal, as many with one d electron or a mixed valence are.", "Coordinates of k are in the reciprocal axes of the conventional cell.", "The remaining notes are on the crystal's structure and ground state.", "r²SCAN+U can choose the wrong magnetic order, or give one to a crystal that really has none."], "caution": "The crystal's structure or ground state is in some doubt; see the notes after the results.", "structure": {"cell": {"a": 5.52, "b": 5.501, "c": 5.537, "beta": 119.15}, "sites": [["Nb", "2a", 0, 0, 0], ["V", "2b", 0, 0.2732, 0.5], ["O", "4c", 0.201, 0.0113, 0.4116], ["O", "4c", 0.2107, 0.2679, 0.9296]], "relaxed_in": "r²SCAN+U (U = 1 eV on V)", "starting_structure": "a calculated one from the Materials Project"}, "values": {"band_gap_eV": 1.12, "gap_type": "direct", "valence_top_at": "Γ", "conduction_bottom_at": "Γ", "least_direct_gap_eV": 1.12, "sizes_of_the_largest_moments_within_atomic_spheres_μB": {"V": 1.54}}, "ground_state": {"method": "r²SCAN+U", "program": "dft", "energy_above_hull_meV_per_atom": 62, "band_gap_eV": 0.11, "magnetic_order": "ferromagnetic"}, "notes_on_the_results": {"notes": ["Both edges belong to the majority spin.", "The conduction bands are as low at the zone-boundary point k = (0, 0, 0.5), to within 0.01 eV.", "The remaining notes are on the crystal's structure and ground state.", "The crystal lies 62 meV per atom above another structure of this formula, one from OQMD in space group C2/m."]}, "run_times": {"this_property": ["HSE06 single point with band energies, 2 runs (6 atoms, 96 k-points, spin-polarised): 29 s (bands at 3 k-points) and 29 s (bands at 5 k-points) on 16 vCPUs (AMD EPYC)."]}}